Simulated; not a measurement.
{"formula": "CoCu7", "space_group": "Fm-3m", "property": "Bader charges", "method": {"name": "r²SCAN, with Bader's analysis of the density", "program": "our DFT code", "known_error": "In our tests on over 100 crystals, our DFT code's and VASP's mean charges of an element differed by 0.01 e in the median, and by about 0.3 e at most, in perchlorates, where our DFT code's match a calculation with all the electrons."}, "notes": ["A Bader charge is not an oxidation state: in a salt it's usually smaller, and in an alloy it also counts how the atoms share the space.", "Our own script averages the atoms' charges, and gives any maximum of the density on a bond between two like atoms of a non-metal or metalloid to those atoms.", "Electrons between the atoms, as in an electride, count as an atom's unless the density has a maximum there.", "The remaining notes are on the crystal's structure and ground state.", "r²SCAN puts the magnetic metals Cr, Fe and Co too low in energy beside many of their compounds, so one that has been made can seem unstable, most of all where that element is among its competing phases.", "r²SCAN can give a metal moments that are too large, or that the real one lacks, and can choose the wrong order."], "structure": {"cell": {"a": 7.167}, "sites": [["Co", "4a", 0, 0, 0], ["Cu", "4b", 0.5, 0.5, 0.5], ["Cu", "24d", 0, 0.25, 0.25]], "relaxed_in": "r²SCAN", "starting_structure": "a calculated one from the Alexandria database"}, "values": {"mean_charges_e": {"Co": 0.17, "Cu": -0.02}, "mean_basin_volumes_Å3": {"Co": 11.5, "Cu": 11.5}}, "ground_state": {"method": "r²SCAN", "program": "our DFT code", "energy_above_hull_meV_per_atom": 66, "magnetic_order": "antiferromagnetic"}, "run_times": {"this_property": ["Our DFT code, r²SCAN single point with Bader charges (16 atoms, 512 k-points, spin-polarised): 36 s on 16 vCPUs (Intel Xeon)."]}}